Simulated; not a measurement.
{"formula": "Li8TaNb7O24", "space_group": "R3", "property": "vacancy", "of": {"defect": "O vacancy", "site": ["O", "9b", 0.0222, 0.1717, 0.2171], "charge": 0}, "method": {"name": "r²SCAN supercell, relaxed in a fixed cell", "program": "dft", "known_error": "In 25 pure metals the vacancy's energy was 0.3 eV from the measured one on average and up to 1.1 eV off, and O's in twelve oxides 0.8 eV and up to 1.9; no alloy or metallic compound was checked, and of magnetic compounds only two oxides, whose O vacancies were 0.3 and 0.9 eV too high."}, "notes": ["It is in a supercell of 80 atoms that repeats every 10.3 Å.", "In the compound the chemical potential of O is at most its element's, and wherever it is lower, the vacancy costs less by as much.", "Only the neutral defect was calculated, though in a crystal with a gap a charged one may cost less.", "An element's sites are numbered in the order in which the structure lists them.", "The values leave out spin–orbit coupling.", "The remaining notes are on the crystal's structure and ground state.", "In a wide-gap oxide of Ti, V, Nb, Ta, Mo or W, the gap in r²SCAN is typically 0 to 15% below the measured edge of absorption, by our tests."], "structure": {"cell": {"a": 10.274, "c": 13.874}, "sites": [["Li", "3a", 0, 0, 0], ["Li", "3a", 0, 0, 0.4978], ["Li", "9b", 0.0001, 0.4999, 0.4984], ["Li", "9b", 0.1666, 0.8326, 0.3323], ["Ta", "3a", 0, 0, 0.7836], ["Nb", "3a", 0, 0, 0.2802], ["Nb", "9b", 0.0021, 0.5017, 0.281], ["Nb", "9b", 0.1666, 0.8334, 0.1135], ["O", "9b", 0.0222, 0.1717, 0.2171], ["O", "9b", 0.022, 0.3508, 0.7168], ["O", "9b", 0.0225, 0.6721, 0.2174], ["O", "9b", 0.0237, 0.8515, 0.7173], ["O", "9b", 0.1494, 0.4777, 0.217], ["O", "9b", 0.1497, 0.6719, 0.7173], ["O", "9b", 0.1616, 0.0185, 0.8834], ["O", "9b", 0.1615, 0.1445, 0.3839]], "relaxed_in": "r²SCAN", "starting_structure": "an ordered model of a disordered alloy, made by putting other elements into a structure from the Materials Project or the Crystallography Open Database and relaxing it with the learned potential PET-OMat"}, "values": {"formation_energy_with_its_atom_put_in_its_element_eV": 6.32, "the_same_with_no_atom_moved_eV": 6.61, "element_as": "O₂ molecules", "change_of_net_moment_muB": 0.0}, "ground_state": {"method": "r²SCAN", "program": "dft", "energy_above_hull_meV_per_atom": 0, "magnetic_order": "none"}, "notes_on_the_results": {"notes": ["Of the sites that DFT relaxed, the cheapest is O1.", "Relaxing moves the nearest atoms: 2 Nb by 0.04 to 0.22 Å outwards; 2 Li by 0.03 to 0.18 Å outwards.", "The crystal's gap in r²SCAN is 4.01 eV, and the vacancy leaves 2.0 electrons in it, about 3.3 eV above the valence band.", "A learned potential (PET-OMat) gave DFT its first guesses, and found no other low minimum by pushing the atoms around this vacancy. Also relaxed: O8, 0.01 eV higher (its largest move is Nb's 0.23 Å and its highest filled level lies about 3.3 eV above the valence band); O2, 0.03 eV higher (its largest move is Nb's 0.21 Å and its highest filled level lies about 3.3 eV above the valence band); O3, 0.03 eV higher (its largest move is Nb's 0.23 Å and its highest filled level lies about 3.3 eV above the valence band); O6, 0.03 eV higher; O5, 0.03 eV higher; O7, 0.21 eV higher; O4, 0.29 eV higher."]}, "run_times": {"this_property": ["The learned potential PET-OMat, relaxations of a supercell with a vacancy (79 atoms, 8 defect positions): 4.5 min on 16 vCPUs (Intel Xeon).", "r²SCAN relaxation in a fixed cell, 16 runs (2×2×2 k-mesh): from 27 s (80 atoms, 6 steps) to 97 s (79 atoms, spin-polarised, 6 steps) on 16 vCPUs (AMD EPYC), summing to 17 min.", "r²SCAN single point, 31 runs: from 12 s (40 atoms, 50 k-points) to 2.1 min (79 atoms, 25 k-points, spin-polarised) on 16 vCPUs (AMD EPYC), summing to 33 min.", "r²SCAN single point (40 atoms, 16 k-points): 16 s on 4 vCPUs (AMD EPYC).", "Together these used 14 vCPU-hours.", "Its runs, timed or not, include those on the perfect crystal, but not any shared ones behind its element's energy."]}}